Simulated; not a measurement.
{"formula": "CaSc3(BO3)4", "space_group": "R32", "property": "Bader charges", "method": {"name": "r²SCAN, with Bader's analysis of the density", "program": "our DFT code", "known_error": "In our tests on over 100 crystals, our DFT code's and VASP's mean charges of an element differed by 0.01 e in the median, and by about 0.3 e at most, in perchlorates, where our DFT code's match a calculation with all the electrons."}, "notes": ["A Bader charge is not an oxidation state: in a salt it's usually smaller, and in an alloy it also counts how the atoms share the space.", "Our own script averages the atoms' charges, and gives any maximum of the density on a bond between two like atoms of a non-metal or metalloid to those atoms.", "Electrons between the atoms, as in an electride, count as an atom's unless the density has a maximum there.", "The remaining notes are on the crystal's structure and ground state.", "Without a U, r²SCAN can turn an insulating oxide or halide with moments into a metal.", "r²SCAN can give a metal moments that are too large, or that the real one lacks, and can choose the wrong order."], "caution": "The crystal's structure or ground state is in some doubt; see the notes after the results.", "values": {"mean_charges_e": {"Ca": 1.68, "Sc": 2.18, "B": 2.43, "O": -1.49}, "mean_basin_volumes_Å3": {"Ca": 12.6, "Sc": 8.4, "B": 1.5, "O": 14.7}}, "structure": {"cell": {"a": 9.787, "c": 7.964}, "sites": [["Ca", "3a", 0, 0, 0], ["Sc", "9d", 0.5478, 0, 0], ["B", "3b", 0, 0, 0.5], ["B", "9e", 0.4501, 0, 0.5], ["O", "9e", 0.5906, 0, 0.5], ["O", "9e", 0.86, 0, 0.5], ["O", "18f", 0.0199, 0.2119, 0.1825]], "relaxed_in": "r²SCAN", "starting_structure": "a calculated one from the Alexandria database"}, "ground_state": {"method": "r²SCAN", "program": "our DFT code", "energy_above_hull_meV_per_atom": 54, "magnetic_order": "ferromagnetic", "kind_of_order_is_decided_in_this_method": false}, "notes_on_the_results": {"notes": ["The remaining notes are on the crystal's structure and ground state.", "The magnetic order is undecided, since no order with opposed spins was tried.", "The ground state's Fermi level lies about 0.2 eV below a gap of about 5.0 eV, with 1 hole between them for every 20 atoms. A functional without exact exchange, or a high symmetry, can spread out a carrier that the real crystal traps."]}, "run_times": {"this_property": ["Our DFT code, r²SCAN single point with Bader charges (20 atoms, 448 k-points, spin-polarised): 61 s on 16 vCPUs (AMD EPYC)."]}}